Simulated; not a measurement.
{"formula": "Ba5Nb4O15", "space_group": "P-3m1", "property": "thermal expansion", "method": {"name": "the quasi-harmonic approximation to first order (Grüneisen's relation), by finite displacements in r²SCAN", "program": "The DFT code for the forces and stresses, with our own scripts for the phonons and their sums", "known_error": "In our test of r²SCAN on 31 insulators without moments, mostly simple and all bonded in three dimensions, the mean coefficient near 300 K was typically 9% from the measured one, and nine in ten were within 20%, while the seven whose axes were compared, all uniaxial, were typically 1 × 10⁻⁶/K off along an axis and 4 at worst, which a crystal that expands more may exceed."}, "notes": ["The phonons are frozen waves at 2 special wavevectors, in supercells of up to 48 atoms, with the crystal pulled and pushed by up to 0.8%.", "The modes and the stiffness are kept as at 0 K, so above 300 K a real crystal's coefficient usually rises further than these do.", "The full quasi-harmonic approximation, which lets the crystal soften as it swells, tends to overshoot in insulators. Here the full approximation takes each frequency as a straight line in the strain. In our test on seven cubic crystals, a fifth to a third of its rise over the first-order value came from that simplification.", "The listed modes are at the volume of 0 K, and their Grüneisen parameters are for pressure from all sides. A single mode's is less sure than a group's, above all at a low frequency.", "Left out are defects, melting and other changes of phase, and any anharmonicity beyond the modes' shift with strain.", "A mean coefficient is over the directions, and at one temperature unless a range is named. The bulk moduli are Reuss's bound. Those at 0 and 300 K are the static lattice's at those temperatures' volumes, so they have only the softening that comes from swelling. The modes are grouped by frequency, and their Grüneisen parameters are weighted by heat capacity. Those, the thermal pressures and any compliances are at the volume of 0 K with zero-point motion, and the mean coefficient is the thermal pressure over three times the modulus there.", "The remaining notes are on the crystal's structure and ground state.", "In a wide-gap oxide of Ti, V, Nb, Ta, Mo or W, the gap in r²SCAN is typically 0 to 15% below the measured edge of absorption, by our tests."], "caution": "Some of these results are doubtful; see the notes after them.", "values": {"mean_linear_expansion_at_300_K_1e-6_per_K": 12.9, "expansion_by_axis_at_300_K_1e-6_per_K": {"a": 12.5, "b": 12.5, "c": 13.7}, "thermal_pressure_by_axis_at_300_K_MPa_per_K": {"a": 4.8, "b": 4.8, "c": 4.2}, "compliances_at_0_K_per_TPa": {"S11 + S12": 3.84, "S13": -1.42, "S33": 6.46}, "mean_linear_expansion_by_temperature_1e-6_per_K": {"100 K": 8.9, "200 K": 11.8, "300 K": 12.9, "400 K": 13.4, "500 K": 13.7, "700 K": 14.0, "1000 K": 14.2, "1300 K": null}, "mean_linear_expansion_from_300_to_1000_K_1e-6_per_K": 13.9, "fully_quasi_harmonic_expansion_at_300_K_1e-6_per_K": 14.4, "mean_gruneisen_parameter_at_300_K": 1.97, "mean_frequency_by_third_of_the_modes_cm-1": {"lowest": 108, "middle": 255, "highest": 556}, "gruneisen_parameter_by_third_of_the_modes": {"lowest": 3.2, "middle": 1.3, "highest": 0.8}, "part_of_mean_expansion_by_third_of_the_modes_1e-6_per_K": {"lowest": 8.5, "middle": 3.1, "highest": 1.3}, "thermal_pressure_at_300_K_MPa_per_K": 4.6, "zero_point_swelling_percent_of_volume": 0.62, "volume_at_300_K_Å3_per_atom": 14.62, "density_at_300_K_g_per_cm3": 6.15, "static_bulk_modulus_GPa": 121, "bulk_modulus_at_0_K_GPa": 118, "bulk_modulus_at_300_K_GPa": 114, "heat_capacity_at_constant_pressure_at_300_K_J_per_K_mol_atoms": 20.7, "specific_heat_at_300_K_J_per_g_K": 0.383, "calculated_wavevectors": [{"at": "A", "percent_of_zone": 25.0, "modes_as_cm-1_and_gruneisen_parameter": [[34, 5.0], [34, 5.0], [43, 3.8], [43, 3.8], [63, 2.4], [80, 5.5], [85, 1.4], [93, 9.6], [93, 9.6], [94, 3.3], [94, 3.3], [96, 3.8], [103, 6.3], [103, 6.3], [111, 3.5], [111, 3.5], [116, 3.9], [116, 1.7], [117, 2.1], [134, 2.0], [136, 1.5], [136, 1.5], [147, 2.2], [147, 2.2], [150, 2.6], [150, 2.6], [163, 1.6], [163, 1.6], [176, 1.55], [184, 0.92], [185, 3.34], [185, 3.34], [226, 1.61], [230, 1.78], [230, 1.78], [236, 0.74], [238, 1.47], [238, 1.47], [262, 0.65], [262, 0.65], [272, 0.44], [277, 1.19], [309, 0.73], [309, 0.73], [327, 0.54], [327, 0.54], [336, 0.51], [336, 0.51], [384, 0.49], [384, 0.49], [406, 0.48], [409, 0.44], [411, 0.48], [411, 0.48], [417, 0.5], [433, 0.46], [434, 0.54], [475, 1.35], [475, 1.35], [531, 1.44], [531, 1.44], [535, 1.43], [535, 1.43], [680, 0.67], [680, 0.67], [686, 1.24], [690, 0.66], [690, 0.66], [756, 0.9], [781, 0.95], [846, 0.52], [852, 0.53]]}, {"at": "L", "percent_of_zone": 75.0, "modes_as_cm-1_and_gruneisen_parameter": [[65, 5.7], [69, 5.7], [70, 4.7], [71, 5.3], [87, 2.6], [88, 2.9], [91, 2.0], [95, 2.1], [96, 3.3], [98, 2.4], [100, 2.1], [100, 1.8], [101, 1.9], [102, 2.7], [127, 3.3], [128, 5.1], [134, 2.0], [141, 2.6], [143, 1.6], [143, 2.7], [153, 2.5], [156, 2.3], [157, 2.1], [168, 2.0], [179, 2.89], [187, 1.59], [190, 3.45], [195, 1.51], [203, 1.85], [206, 1.93], [208, 1.62], [212, 1.15], [215, 1.74], [237, 1.54], [242, 1.09], [249, 1.95], [268, 0.98], [271, 0.72], [284, 0.85], [294, 0.89], [295, 0.82], [296, 0.72], [312, 0.77], [315, 0.52], [335, 0.62], [338, 0.23], [340, 0.71], [352, 0.39], [356, 0.65], [359, 0.59], [382, 0.35], [394, 0.29], [396, 0.5], [404, 0.47], [426, 1.07], [431, 1.15], [445, 1.17], [452, 0.61], [462, 1.42], [472, 1.28], [530, 1.45], [535, 1.46], [590, 1.11], [594, 1.18], [681, 0.67], [691, 0.65], [742, 0.71], [748, 0.9], [762, 1.03], [785, 0.61], [833, 0.55], [835, 0.54]]}]}, "measured": ["Measured: volume 14.28 Å³/atom (298 K, diffraction)."], "structure": {"cell": {"a": 5.812, "c": 11.82}, "sites": [["Ba", "1a", 0, 0, 0], ["Ba", "2d", "1/3", "2/3", 0.2084], ["Ba", "2d", "1/3", "2/3", 0.5708], ["Nb", "2c", 0, 0, 0.3169], ["Nb", "2d", "1/3", "2/3", 0.8949], ["O", "3e", 0.5, 0, 0], ["O", "6i", 0.1634, 0.8366, 0.387], ["O", "6i", 0.1697, 0.8303, 0.8082]], "relaxed_in": "r²SCAN", "starting_structure": "a measured one from the Crystallography Open Database"}, "ground_state": {"method": "r²SCAN", "program": "dft", "energy_above_hull_meV_per_atom": 0, "magnetic_order": "none"}, "notes_on_the_results": {"notes": ["As a check, a set that samples the zone more coarsely (one special wavevector, in a supercell of 48 atoms) gives a mean coefficient of 12.2 × 10⁻⁶/K and a mean Grüneisen parameter of 1.87. Along an axis the two sets' coefficients differ by up to 0.9 × 10⁻⁶/K. Both sets were chosen by the learned potentials PET-OMAD and PET-MAD, which give 13.0 and 12.3 × 10⁻⁶/K for the mean coefficient, on structures that the potentials relaxed and DFT didn't.", "By 1300 K its length along an axis has changed by over 1.7%, beyond which this first-order theory isn't trusted. At face value, and if the crystal stays solid, its mean coefficient is 14.3 × 10⁻⁶/K at 1300 K, which isn't counted as a result.", "In the coarser set of wavevectors, the Grüneisen parameters of the groups of modes differ by up to 0.23, and their mean frequencies by up to 4%.", "No mode at these wavevectors has a negative Grüneisen parameter.", "In DFT the crystal has no imaginary mode at the wavevectors that were calculated for these numbers, near the volume that zero-point motion gives it. It is stable throughout the zone in the learned potentials PET-OMAD, PET-MAD and PET-OMat, on structures that the potentials relaxed and DFT didn't.", "A separate calculation of its harmonic spectrum, by frozen waves, found no imaginary mode at its own wavevectors."]}, "run_times": {"this_property": ["The learned potential PET-OMAD, relaxation, and quasi-harmonic phonons in supercells (24-atom unit cell): 4.3 min on 4 vCPUs (AMD EPYC).", "The learned potential PET-MAD, relaxation, and quasi-harmonic phonons in supercells (24-atom unit cell): 8.2 min on 4 vCPUs (AMD EPYC).", "The learned potential PET-OMat, relaxation, and quasi-harmonic phonons in supercells (24-atom unit cell): 4.2 min on 4 vCPUs (AMD EPYC).", "r²SCAN single point, 26 runs (24 atoms, 81 k-points): 8 to 21 s each on 4 vCPUs (AMD EPYC), summing to 6.8 min.", "r²SCAN single point, 132 runs (48 atoms): from 17 s (30 k-points) to 45 s (24 k-points) on 16 vCPUs (AMD EPYC), summing to 61 min.", "Together these used 18 vCPU-hours."]}}